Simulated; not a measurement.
{"case": "Be in place of Ge or Si at the interface of Si₀.₇₅Ge₀.₂₅ on Si(001)", "method": "The results below are calculated by density functional theory, and not measured. Each follows the name of its functional. The learned potential PET-MAD relaxed 219 starting structures. From its lowest and displacements of the best, r²SCAN in our DFT code (PAW, 500 eV, Gaussian smearing of 0.1 eV) relaxed 30 to 0.02 eV/Å on a shifted 3×3 k-mesh, and gave the listed sites' values on 7×7. The cell keeps the clean superlattice's size. HSE06, also in our DFT code, ran on the whole cell at r²SCAN's structures. Its value is its difference from r²SCAN on 3×3, added to r²SCAN's. Taking that on 2×2 instead moves the energies and shifts that are given by up to 0.08 eV. For 4 of HSE06's sites our DFT code warned that a state with a gap or unpaired electrons might lie lower, which wasn't pursued. Band edges are the bulk crystal's in the same functional, placed in the cell by the potential at its atoms. For the lower density, only each region's lowest site, and any undistorted rival of a distorted one, were relaxed again by r²SCAN in a wider cell, with spin where they had it and values on 4×4. The meshes leave a change of under about 0.03 eV between the densities unresolved. A site has spin only where a moment is given. Nothing has spin–orbit coupling.", "check_against_measurements": "Eight partition energies, of B, P and As between Si or Ge and SiGe and of Be and Zn at junctions on GaAs and InP, were compared with values worked out from measured concentrations, after scaling to the measured alloy where that differed. r²SCAN had the preferred side right in all eight and missed them by 0.05 eV (root mean square), and HSE06 by 0.07 eV, against 0.12 eV for guessing no preference. Arsenic was tested only against Ge, and the values on Si are means over two ordered alloys, of which that with 25% Ge gave P no preference. No measurement tested the segregation energies to the interface itself, the shifts, the offsets, any interstitial, any other dopant or host, or any other sort of junction.", "numerical_checks": "In 13 cases at such junctions, r²SCAN single points in VASP came within 0.02 eV of our DFT code's for one segregation energy each and any shift, and a finer k-mesh moved those by up to 0.02 eV. A longer search found no lower site for that energy. In eight more, with Li, Na, Cu, Br, Tl, Pb, Sc and Cd, r²SCAN in VASP came within 0.03 eV.", "limits": "This is one ordered interface at 0 K, with one dopant atom in each cell. It has no steps, dislocations, vacancies, clusters or second phases, which can dominate a real sample, and nothing tests whether so much of the dopant would dissolve.", "interface": "Calculated figures here are r²SCAN's, unless another method is named. The cell is a coherent (001) superlattice of 27 Å of Si and 28 Å of Si₀.₇₅Ge₀.₂₅, in the diamond structure, at r²SCAN's lattice constant of Si (a = 5.444 Å). The Si₀.₇₅Ge₀.₂₅ is compressed by 0.9% in the plane. The Si₀.₇₅Ge₀.₂₅ is an ordered stand-in for the random alloy, in which every atom has one Ge and three Si neighbours. Its planes come in pairs, alternately of pure Si and half Ge, and it ends at both faces in one plane of pure Si. The atoms and the period were relaxed in r²SCAN from the ideal lattice's sites. No intermixed or stepped interface was tried, and there are no dislocations.", "definitions": "The segregation energy is that of the cell with Be on the lowest site found at the interface, less that with it on the lowest found in one side's interior, both in place of Ge or Si. It is negative where the dopant prefers the interface, which reaches from about 3.6 Å under the boundary to 2.8 Å over it. The boundary is the height at which Si, below, meets Si₀.₇₅Ge₀.₂₅. The energies in sites count from that lowest site at the interface. Every cell is neutral and has one dopant, so in an interior too the dopants form a sheet. Its carriers can pass to the other side, 1 to 2 nm away, so that reference isn't a bulk crystal's at a set Fermi level. The shift is the rise that the dopant gives to the bands of Si₀.₇₅Ge₀.₂₅ against those of Si, from the electrostatic potential at each side's deep atoms, followed along its slope to the boundary. Only one of the cell's two interfaces is doped. An offset is the edge of Si₀.₇₅Ge₀.₂₅ less that of Si. Be was also tried as an interstitial, with DFT only where the potential put that near the lowest. Sites that replace different atoms are compared at the chemical potentials that the crystals Si and Si₃Ge set.", "warnings": ["The alloy is one ordered arrangement. In r²SCAN two such alloys on Si departed from a steady trend with Ge by about 0.1 eV in the conduction offset and 0.06 eV in donors' energies, so smaller values needn't have a random alloy's sign."], "dopant_density_in_1e14_per_cm2": 1.69, "segregation_energy_eV": {"from the interior of Si": {"r2SCAN": -0.29, "HSE06": -0.31}, "from the interior of Si₀.₇₅Ge₀.₂₅": {"r2SCAN": 0.05, "HSE06": 0.05}}, "band_offset_shift_eV": {"r2SCAN": null, "HSE06": null}, "lowest_site_at_the_interface": {"relaxed_in": "r2SCAN", "place": "the second atomic layer of Si₀.₇₅Ge₀.₂₅", "sort": "in place of Si", "height_over_the_boundary_A": 2.0, "neighbours": "3 Si at 2.22 to 2.25 Å and 1 Ge at 2.25 Å", "replaces_atom": 87}, "partition_energy_eV": {"inside Si₀.₇₅Ge₀.₂₅ less inside Si": {"r2SCAN": -0.33, "HSE06": -0.36}}, "band_offsets_eV": {"r2SCAN": {"clean": {"valence": 0.17, "conduction": -0.06}}, "HSE06": {"clean": {"valence": 0.2, "conduction": -0.05}}}, "at_a_lower_density_in_r2SCAN": {"dopant_density_in_1e14_per_cm2": 0.84, "segregation_energy_eV": {"from the interior of Si": -0.29, "from the interior of Si₀.₇₅Ge₀.₂₅": 0.06}, "band_offset_shift_eV": null, "neighbours_at_the_interface": "3 Si at 2.23 Å and 1 Ge at 2.25 Å"}, "sites": [{"relaxed_in": "r2SCAN", "place": "the interior of Si", "sort": "in place of Si", "height_over_the_boundary_A": -14.3, "neighbours": "4 Si at 2.23 to 2.24 Å", "replaces_atom": 37, "counts_as_the_interface": false, "energy_eV": {"r2SCAN": 0.29, "HSE06": 0.31}}, {"relaxed_in": "r2SCAN", "place": "the sixth atomic layer of Si", "sort": "in place of Si", "height_over_the_boundary_A": -7.5, "neighbours": "4 Si at 2.23 Å", "replaces_atom": 57, "counts_as_the_interface": false, "energy_eV": {"r2SCAN": 0.28}}, {"relaxed_in": "r2SCAN", "place": "the third atomic layer of Si", "sort": "in place of Si", "height_over_the_boundary_A": -3.4, "neighbours": "4 Si at 2.23 to 2.24 Å", "replaces_atom": 69, "counts_as_the_interface": true, "energy_eV": {"r2SCAN": 0.25}, "band_offset_shift_eV": {"r2SCAN": null}}, {"relaxed_in": "r2SCAN", "place": "the first atomic layer of Si", "sort": "in place of Si", "height_over_the_boundary_A": -0.7, "neighbours": "4 Si at 2.23 to 2.24 Å", "replaces_atom": 77, "counts_as_the_interface": true, "energy_eV": {"r2SCAN": 0.2}, "band_offset_shift_eV": {"r2SCAN": null}}, {"relaxed_in": "r2SCAN", "place": "the first atomic layer of Si₀.₇₅Ge₀.₂₅", "sort": "in place of Si", "height_over_the_boundary_A": 0.7, "neighbours": "3 Si at 2.23 Å and 1 Ge at 2.25 Å", "replaces_atom": 81, "counts_as_the_interface": true, "energy_eV": {"r2SCAN": 0.07, "HSE06": 0.08}, "band_offset_shift_eV": {"r2SCAN": null, "HSE06": null}}, {"relaxed_in": "r2SCAN", "place": "the second atomic layer of Si₀.₇₅Ge₀.₂₅", "sort": "in place of Ge", "height_over_the_boundary_A": 2.0, "neighbours": "3 Si at 2.23 to 2.24 Å and 1 Ge at 2.25 Å", "replaces_atom": 85, "counts_as_the_interface": true, "energy_eV": {"r2SCAN": 0.08}, "band_offset_shift_eV": {"r2SCAN": null}}, {"relaxed_in": "r2SCAN", "place": "the second atomic layer of Si₀.₇₅Ge₀.₂₅", "sort": "in place of Si", "height_over_the_boundary_A": 2.0, "neighbours": "3 Si at 2.22 to 2.25 Å and 1 Ge at 2.25 Å", "replaces_atom": 87, "counts_as_the_interface": true, "energy_eV": {"r2SCAN": 0.0, "HSE06": 0.0}, "band_offset_shift_eV": {"r2SCAN": null, "HSE06": null}}, {"relaxed_in": "r2SCAN", "place": "the interior of Si₀.₇₅Ge₀.₂₅", "sort": "in place of Si", "height_over_the_boundary_A": 13.1, "neighbours": "3 Si at 2.22 to 2.24 Å and 1 Ge at 2.25 Å", "replaces_atom": 119, "counts_as_the_interface": false, "energy_eV": {"r2SCAN": -0.05, "HSE06": -0.05}}, {"relaxed_in": "r2SCAN", "place": "the interior of Si₀.₇₅Ge₀.₂₅", "sort": "in place of Ge", "height_over_the_boundary_A": 13.1, "neighbours": "3 Si at 2.22 to 2.24 Å and 1 Ge at 2.25 Å", "replaces_atom": 117, "counts_as_the_interface": false, "energy_eV": {"r2SCAN": 0.03}}], "change_in_an_electrons_potential_energy": {"about": "In r²SCAN, with the dopant on that lowest site: the median over the other atoms in slices of 4 Å, against the deep atoms of Si.", "height_over_the_boundary_A": [-26, -22, -18, -14, -10, -6, -2, 2, 6, 10, 15, 18, 21, 26], "eV": [-0.05, -0.04, -0.03, -0.01, 0.02, 0.07, 0.19, 0.29, 0.13, 0.0, -0.05, -0.06, -0.06, -0.06]}, "why_null": ["For r²SCAN's shift, HSE06's shift, the lower density's shift and a shift in sites: the doped cell has a partly filled band or bent bands, so that the shift depends on where it's read."], "structures": {"about": "Cartesian positions in Å, both relaxed in r²SCAN. The doped one has the lowest site at the interface, and began from PET-MAD's relaxed structure. Atoms count from 1.", "cell": [[7.6995, 0.0, 0.0], [0.0, 7.6995, 0.0], [0.0, 0.0, 54.8742]], "boundary_z": 27.24, "clean": ["Si 3.846 1.933 0.700", "Si -0.004 5.783 0.701", "Si 3.846 5.768 0.700", "Si -0.004 1.918 0.701", "Si 0.004 0.001 2.069", "Si 3.854 3.850 2.068", "Si 3.840 0.001 2.056", "Si -0.010 3.850 2.056", "Si 1.925 0.001 3.429", "Si 5.775 3.850 3.429", "Si 5.769 0.001 3.417", "Si 1.920 3.850 3.417", "Si 1.923 1.928 4.784", "Si 5.772 5.778 4.784", "Si 1.923 5.772 4.784", "Si 5.773 1.923 4.784", "Si 3.848 1.926 6.145", "Si -0.002 5.776 6.145", "Si 3.848 5.774 6.145", "Si -0.002 1.924 6.145", "Si -0.001 0.000 7.507", "Si 3.849 3.850 7.507", "Si 3.847 0.000 7.505", "Si -0.003 3.850 7.505", "Si 1.924 0.000 8.868", "Si 5.773 3.850 8.868", "Si 5.773 0.000 8.866", "Si 1.923 3.850 8.866", "Si 1.923 1.925 10.228", "Si 5.774 5.775 10.228", "Si 1.924 5.774 10.228", "Si 5.773 1.925 10.228", "Si 3.849 1.925 11.589", "Si -0.001 5.775 11.589", "Si 3.849 5.774 11.589", "Si -0.001 1.925 11.589", "Si -0.001 0.000 12.950", "Si 3.849 3.850 12.950", "Si 3.849 0.000 12.950", "Si -0.001 3.850 12.950", "Si 1.924 0.000 14.311", "Si 5.774 3.850 14.311", "Si 5.774 0.000 14.311", "Si 1.924 3.850 14.311", "Si 1.925 1.925 15.672", "Si 5.774 5.775 15.672", "Si 1.924 5.775 15.672", "Si 5.774 1.925 15.671", "Si 3.850 1.925 17.033", "Si 0.000 5.774 17.033", "Si 3.849 5.775 17.033", "Si 0.000 1.926 17.032", "Si 0.000 0.000 18.393", "Si 3.849 3.850 18.392", "Si 3.850 0.000 18.395", "Si 0.001 3.850 18.394", "Si 1.924 0.001 19.754", "Si 5.774 3.850 19.753", "Si 5.776 0.000 19.755", "Si 1.926 3.850 19.755", "Si 1.926 1.924 21.116", "Si 5.776 5.774 21.115", "Si 1.926 5.776 21.115", "Si 5.775 1.927 21.115", "Si 3.851 1.923 22.476", "Si 0.001 5.772 22.476", "Si 3.851 5.778 22.476", "Si 0.001 1.928 22.476", "Si -0.001 0.001 23.831", "Si 3.849 3.851 23.831", "Si 3.854 0.001 23.844", "Si 0.005 3.851 23.844", "Si 1.919 0.001 25.192", "Si 5.769 3.850 25.192", "Si 5.784 0.001 25.205", "Si 1.934 3.850 25.205", "Si 1.928 1.918 26.560", "Si 5.777 5.768 26.560", "Si 1.928 5.782 26.560", "Si 5.777 1.933 26.560", "Si 3.853 1.898 27.918", "Si 0.003 5.748 27.918", "Si 3.853 5.802 27.918", "Si 0.003 1.952 27.918", "Ge -0.027 0.001 29.292", "Ge 3.822 3.850 29.292", "Si 3.879 0.001 29.307", "Si 0.029 3.850 29.307", "Ge 1.944 0.000 30.704", "Ge 5.794 3.849 30.704", "Si 5.760 0.000 30.717", "Si 1.910 3.850 30.717", "Si 1.927 1.941 32.093", "Si 5.776 5.791 32.093", "Si 1.927 5.758 32.093", "Si 5.776 1.908 32.093", "Si 3.851 1.904 33.449", "Si 0.002 5.754 33.448", "Si 3.851 5.795 33.448", "Si 0.002 1.945 33.448", "Ge -0.022 0.000 34.829", "Ge 3.828 3.850 34.829", "Si 3.871 0.000 34.832", "Si 0.022 3.849 34.832", "Ge 1.947 -0.001 36.241", "Ge 5.796 3.849 36.241", "Si 5.756 -0.001 36.242", "Si 1.907 3.849 36.242", "Si 1.925 1.943 37.624", "Si 5.775 5.793 37.624", "Si 1.925 5.755 37.624", "Si 5.775 1.905 37.624", "Si 3.850 1.905 38.979", "Si 0.000 5.754 38.980", "Si 3.850 5.794 38.980", "Si 0.000 1.944 38.980", "Ge -0.022 0.000 40.361", "Ge 3.828 3.849 40.361", "Si 3.869 0.000 40.362", "Si 0.018 3.849 40.363", "Ge 1.946 0.000 41.774", "Ge 5.795 3.850 41.773", "Si 5.754 -0.001 41.772", "Si 1.904 3.850 41.772", "Si 1.923 1.944 43.155", "Si 5.773 5.794 43.155", "Si 1.923 5.755 43.155", "Si 5.773 1.905 43.155", "Si 3.848 1.905 44.511", "Si -0.002 5.756 44.510", "Si 3.848 5.793 44.510", "Si -0.002 1.943 44.511", "Ge -0.023 -0.001 45.893", "Ge 3.827 3.850 45.893", "Si 3.866 -0.001 45.892", "Si 0.017 3.850 45.892", "Ge 1.945 0.000 47.306", "Ge 5.795 3.850 47.306", "Si 5.752 0.000 47.302", "Si 1.901 3.849 47.302", "Si 1.922 1.945 48.687", "Si 5.772 5.795 48.686", "Si 1.922 5.754 48.686", "Si 5.772 1.904 48.686", "Si 3.847 1.909 50.042", "Si -0.003 5.758 50.042", "Si 3.847 5.791 50.042", "Si -0.003 1.941 50.041", "Ge -0.020 0.000 51.430", "Ge 3.830 3.850 51.430", "Si 3.864 0.000 51.417", "Si 0.014 3.850 51.418", "Ge 1.952 0.001 52.843", "Ge 5.801 3.850 52.842", "Si 5.745 0.000 52.828", "Si 1.895 3.850 52.828", "Si 1.921 1.952 54.216", "Si 5.771 5.802 54.217", "Si 1.921 5.748 54.217", "Si 5.771 1.899 54.217"], "doped": ["Si 3.870 1.930 0.690", "Si 0.020 5.780 0.690", "Si 3.870 5.766 0.690", "Si 0.020 1.916 0.690", "Si 0.028 -0.002 2.060", "Si 3.878 3.848 2.060", "Si 3.863 -0.002 2.047", "Si 0.013 3.848 2.047", "Si 1.949 -0.002 3.423", "Si 5.799 3.848 3.423", "Si 5.793 -0.002 3.410", "Si 1.943 3.848 3.410", "Si 1.946 1.926 4.779", "Si 5.796 5.776 4.779", "Si 1.946 5.770 4.779", "Si 5.796 1.920 4.779", "Si 3.871 1.925 6.142", "Si 0.022 5.774 6.142", "Si 3.871 5.772 6.142", "Si 0.022 1.922 6.142", "Si 0.023 -0.001 7.506", "Si 3.873 3.848 7.506", "Si 3.871 -0.001 7.504", "Si 0.021 3.848 7.504", "Si 1.948 -0.001 8.869", "Si 5.797 3.848 8.869", "Si 5.796 -0.001 8.867", "Si 1.947 3.848 8.867", "Si 1.948 1.924 10.231", "Si 5.797 5.774 10.231", "Si 1.948 5.773 10.231", "Si 5.797 1.923 10.231", "Si 3.873 1.924 11.594", "Si 0.023 5.774 11.594", "Si 3.873 5.773 11.594", "Si 0.023 1.924 11.594", "Si 0.024 -0.001 12.957", "Si 3.873 3.849 12.957", "Si 3.873 -0.001 12.957", "Si 0.023 3.849 12.957", "Si 1.949 -0.001 14.320", "Si 5.798 3.849 14.320", "Si 5.799 -0.001 14.320", "Si 1.949 3.849 14.320", "Si 1.950 1.924 15.683", "Si 5.799 5.774 15.683", "Si 1.949 5.774 15.683", "Si 5.799 1.924 15.683", "Si 3.875 1.924 17.046", "Si 0.025 5.774 17.046", "Si 3.875 5.774 17.046", "Si 0.025 1.924 17.046", "Si 0.026 -0.001 18.409", "Si 3.876 3.849 18.409", "Si 3.876 -0.001 18.410", "Si 0.026 3.849 18.410", "Si 1.950 -0.001 19.772", "Si 5.800 3.849 19.772", "Si 5.802 -0.001 19.773", "Si 1.952 3.849 19.773", "Si 1.953 1.924 21.136", "Si 5.802 5.773 21.136", "Si 1.953 5.774 21.136", "Si 5.802 1.925 21.136", "Si 3.877 1.921 22.498", "Si 0.028 5.772 22.498", "Si 3.877 5.777 22.498", "Si 0.028 1.926 22.498", "Si 0.027 -0.001 23.856", "Si 3.876 3.849 23.857", "Si 3.880 -0.001 23.867", "Si 0.031 3.849 23.866", "Si 1.947 -0.001 25.220", "Si 5.799 3.849 25.217", "Si 5.810 -0.001 25.229", "Si 1.960 3.849 25.227", "Si 1.981 1.920 26.589", "Si 5.780 5.767 26.588", "Si 1.981 5.778 26.589", "Si 5.780 1.931 26.588", "Si 3.883 1.800 27.978", "Si 0.032 5.759 27.922", "Si 3.882 5.897 27.978", "Si 0.031 1.938 27.922", "Ge 0.001 -0.001 29.321", "Ge 3.843 3.849 29.235", "Be 3.906 -0.002 29.276", "Si 0.050 3.848 29.299", "Ge 2.099 -0.002 30.619", "Ge 5.799 3.848 30.679", "Si 5.689 -0.002 30.647", "Si 1.947 3.848 30.692", "Si 1.945 1.914 32.042", "Si 5.795 5.812 32.045", "Si 1.945 5.782 32.042", "Si 5.795 1.885 32.045", "Si 3.870 1.904 33.406", "Si 0.023 5.752 33.405", "Si 3.870 5.792 33.406", "Si 0.023 1.943 33.404", "Ge -0.001 -0.002 34.785", "Ge 3.849 3.848 34.789", "Si 3.892 -0.002 34.790", "Si 0.043 3.848 34.789", "Ge 1.967 -0.001 36.202", "Ge 5.818 3.848 36.202", "Si 5.777 -0.001 36.203", "Si 1.927 3.848 36.203", "Si 1.946 1.942 37.586", "Si 5.797 5.792 37.586", "Si 1.946 5.754 37.586", "Si 5.797 1.904 37.586", "Si 3.871 1.904 38.944", "Si 0.022 5.754 38.945", "Si 3.871 5.793 38.944", "Si 0.022 1.943 38.945", "Ge 0.000 -0.001 40.328", "Ge 3.850 3.848 40.327", "Si 3.891 -0.001 40.329", "Si 0.041 3.848 40.329", "Ge 1.968 -0.002 41.742", "Ge 5.817 3.848 41.742", "Si 5.777 -0.002 41.741", "Si 1.927 3.848 41.741", "Si 1.947 1.943 43.126", "Si 5.796 5.793 43.126", "Si 1.947 5.754 43.126", "Si 5.796 1.904 43.126", "Si 3.872 1.905 44.484", "Si 0.022 5.754 44.484", "Si 3.872 5.792 44.484", "Si 0.022 1.942 44.484", "Ge 0.001 -0.002 45.868", "Ge 3.851 3.848 45.869", "Si 3.890 -0.001 45.867", "Si 0.041 3.848 45.867", "Ge 1.969 -0.002 47.283", "Ge 5.819 3.848 47.283", "Si 5.776 -0.002 47.279", "Si 1.926 3.848 47.279", "Si 1.946 1.944 48.665", "Si 5.796 5.794 48.665", "Si 1.946 5.752 48.665", "Si 5.796 1.902 48.665", "Si 3.871 1.907 50.023", "Si 0.021 5.757 50.023", "Si 3.871 5.789 50.023", "Si 0.021 1.939 50.023", "Ge 0.003 -0.002 51.414", "Ge 3.853 3.848 51.414", "Si 3.887 -0.002 51.400", "Si 0.037 3.848 51.401", "Ge 1.975 -0.002 52.828", "Ge 5.825 3.848 52.828", "Si 5.769 -0.002 52.813", "Si 1.919 3.848 52.813", "Si 1.944 1.950 54.204", "Si 5.794 5.800 54.204", "Si 1.944 5.746 54.204", "Si 5.794 1.896 54.204"]}, "run_times": ["r²SCAN relaxation in our DFT code, 35 runs (160 to 320 atoms): 84 to 328 s each on 16 vCPUs (AMD EPYC, Intel Xeon).", "search of the dopant's sites with the learned potential PET-MAD (160 atoms): 247 s on 16 vCPUs (Intel Xeon).", "r²SCAN single point in our DFT code, 31 runs (2 to 160 atoms): 4 to 449 s each on 16 vCPUs (AMD EPYC).", "run in our DFT code that needed a larger machine (160 atoms): 154 s on 16 vCPUs (AMD EPYC).", "HSE06 single point in our DFT code (160 atoms): 221 s on 60 vCPUs (Intel Xeon).", "HSE06 single point in our DFT code, 4 runs (160 atoms): 122 to 177 s each on 32 vCPUs (AMD EPYC).", "HSE06 single point in our DFT code, 5 runs (160 atoms): 110 to 185 s each on 16 vCPUs (AMD EPYC).", "HSE06 single point in our DFT code, 3 runs (160 atoms): 2,247 to 3,170 s each on 60 vCPUs (Intel Xeon).", "r²SCAN single point in our DFT code (320 atoms): 322 s on 60 vCPUs (Intel Xeon).", "r²SCAN single point in our DFT code, 3 runs (320 atoms): 263 to 292 s each on 32 vCPUs (AMD EPYC).", "r²SCAN band edges of a bulk crystal in our DFT code, 4 runs (2 to 8 atoms): 4 to 18 s each on 16 vCPUs (AMD EPYC).", "HSE06 band edges of a bulk crystal in our DFT code, 2 runs (2 to 8 atoms): 6 to 17 s each on 16 vCPUs (AMD EPYC)."]}